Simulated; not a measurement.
{"step": "Ru(Me-amd)2(CO)2* + O* → Ru(Me-amd)2(CO)* + CO2*", "covered_by": "O*, 12 in the cell, or 7.5 a nm²", "abbreviations": {"Me-amd": "N,N'-dimethylacetamidinate, C4H9N2"}, "face": "Ru(0001)", "about": "Part of a network of reactions for the thermal atomic layer deposition of Ru on itself. The slab was cut from the crystal at rev-vdW-DF2's lattice (a = 2.711, c = 4.276 Å), and is 6.4 Å thick, with its lowest 50% of atoms held. In rev-vdW-DF2's tests of this slab with Cl, CO and an adatom, a finer k-mesh than the energies' moved an energy of adsorption by up to 0.01 eV (0.5%), a wider cell (where the site was the same) by 0.01 eV (0.6%), and more held layers by 0.07 eV (3.3%), where the percentages are of those energies' mean size.", "method": "Plane-wave PAW DFT in our DFT code. rev-vdW-DF2 made the structures and vibrations, from starts that learned potentials proposed, and r²SCAN+rVV10, optB88-vdW and RPBE are single points on those structures. optB88-vdW is close kin to rev-vdW-DF2, so their agreement shows little. RPBE has no dispersion, so it binds large fragments too weakly, to the slab and to each other. A star marks what is adsorbed. Energies are electronic, with no zero-point energy unless they say so. PET-MAD ran with D3 dispersion. The slab is Ru100, with its lowest 50 atoms held, in a cell of 1.59 nm² by 25 Å, with a dipole correction. Its k-mesh is 2×2 shifted for structures and 3×3 shifted for energies, which are extrapolated from a Gaussian smearing of 0.2 eV. Each energy had a search for lower electronic states. rev-vdW-DF2's also tested for a magnet, and the other methods have spin only where it found one. In a bond or a structure the slab's atoms are marked (s) and the layer's (l), and z is from the slab's highest atom under the layer alone. Atoms count as bonded within 1.22 times the sum of their covalent radii plus 0.1 Å, and hollows of different stacking aren't told apart. Wavenumbers are with the slab held still, so by the reduced mass the stretch of a bond to one of its atoms is too low, by up to about half where that atom is much the lighter. The layer is held still too, so the stretch of a heavy atom's bond to one of its light atoms can be several times too low. The layer's copies are spectators, and whatever the equation names is added to them. Every structure has that same count, which stay whole on the slab but are arranged anew, and its energy is taken against the layer alone, as its own search arranged it, which needn't be the lowest way. What is added can squeeze the spectators into the rest of a small cell, which can cost more than on a wide face at this coverage. Only a metal atom that is added, bare or in a complex, may bond to spectators, and not if one of its ligands is their like. Any other bond to one counts as another species, and so as another step. Whether such a layer would form, or last at a process's temperature, isn't tested here. Each reactant and product is at its lowest found, in a cell of its own with the whole layer. But Ru(Me-amd)2(CO)2* was sought by landing the free molecule, so a lower form may lie behind a barrier. A path may pass through such a form, and the values still count from the given one.", "the_layer_alone_in_rev-vdW-DF2": {"copies_by_their_bonds": {"O to 3 Ru": 12}}, "search": "The learned potential PET-MAD began 18 scans and 40 guesses with the bonds half made, and refined the lowest. A further search put DFT's top on the clean face among the spectators. Another search began from a low pose of Ru(Me-amd)2(CO)2* that DFT had relaxed. DFT tried only the lowest few paths, and a lower one may exist. Moves between sites, of the spectators too, are taken to be faster than the step.", "known_errors": ["Against 15 barriers of small molecules on Ru, Rh, Ir and NiAl, derived from measurements (three are those of functionals that match molecular beams, one of them RPBE), the mean absolute error was 0.41 eV (46% of the mean size) in rev-vdW-DF2, 0.50 (55%) in r²SCAN+rVV10, 0.35 (39%) in optB88-vdW and 0.16 (18%) in RPBE. On average rev-vdW-DF2 put the 7 from the gas 0.56 eV (77%) too low, the 5 splittings on the surface 0.29 eV (31%) too low and the 3 recombinations 0.28 eV (22%) too high. In rev-vdW-DF2, 29 differences between them of over 0.2 eV (0.87 on average) were 58% off, and 86% had the right sign. So rev-vdW-DF2 missed our pass mark (0.2 eV and 25%, with differences under 50% off and 85% right in sign). RPBE met it. Trends between faces are barely tested. No measured case had a halogen, a precursor or a large ligand, or was on Mo or a silicide.", "In all 26 whole reactions that were checked against tabulated enthalpies (of metal halides, carbonyls and RuO₄), all four methods put the way from the gaseous precursor to the film too far uphill, by a mean 1.6 to 1.9 eV a molecule (47% to 57% of the mean size). Their spread doesn't show this error, and how it's shared among the steps is unknown.", "That check is of clean faces. Among spectators only two values were checked, water's binding among O on Ru and CO's barrier to burning among O on Rh (with 0.44 of a layer, against the measured 0.5), and the mean absolute error was 0.18 eV (20% of the mean size) in rev-vdW-DF2, 0.33 (37%) in r²SCAN+rVV10, 0.18 (21%) in optB88-vdW and 0.27 (30%) in RPBE. These are too few for a pass.", "A lower arrangement may exist. A fragment that is no step's reactant has seldom had such a start.", "Of 161 random states and tops on covered faces, a search twice as long from another seed found one lower by over 0.1 eV for 29 (18%), by 1.12 eV at most, and only a higher one for 25. It found one for 1 of the 2 that had none.", "In 14 random cases with no spin in the narrower cells, VASP's r²SCAN+rVV10 gave the saddles' heights over their two ends within 0.008 eV of this program's on average (1.0% of their mean size), and 0.04 eV at worst."], "outcome": "The top is a saddle that was converged on DFT's forces, with a negative curvature along its mode. DFT relaxations from its two sides gave the structures before and after it. Those could stop at 0.05 eV/Å, so either may be a shelf and no true minimum. It's the highest point of a path of several stages, not all of which DFT followed.", "top_above_the_reactants_eV": {"covered": {"r²SCAN+rVV10": 1.9, "optB88-vdW": 1.81, "RPBE": 1.77}, "clean": {"r²SCAN+rVV10": 2.39, "optB88-vdW": 2.19, "RPBE": 1.98}}, "rates": {"about": "By transition-state theory, at kT/h over the highest in free energy of the top and the two sides, with no tunnelling, diffusion or count of equivalent paths. Where two fragments meet, a constant is per site, and is to be multiplied by both coverages. The adsorbate's atoms vibrate harmonically on a rigid slab, with imaginary modes and those under 50 cm⁻¹ raised to that, which understates the entropy of what is loosely bound. They leave out the layer's own vibrations and the entropy of its arrangements. The products apart have no energy here, so no rise to them is counted.", "°C": [200, 300, 400], "forward": {"rev-vdW-DF2_zero_point_change_to_the_top_eV": 0.0, "rev-vdW-DF2_prefactor_over_the_top_at_300_°C_per_s": "2.6e+13", "log10_rate_constant_per_s": {"rev-vdW-DF2": [-6.8, -3.2, -0.7], "r²SCAN+rVV10": [-6.9, -3.3, -0.8], "optB88-vdW": [-5.9, -2.5, -0.1], "RPBE": [-5.5, -2.2, 0.2], "range": [1.4, 1.1, 1.0], "range_without_RPBE": [1.0, 0.8, 0.7]}}}, "in_rev-vdW-DF2": {"apart": {"Ru(Me-amd)2(CO)2*": "Ru to 2 Ru; N to 1 Ru (×3); H to 1 Ru; N to 2 Ru; C to 1 Ru", "O*": "O to 3 Ru"}, "along_the_path": {"before": {"eV_against_the_top_on_the_structures_mesh": -0.67, "parting_Ru1–C34_Å": 2.04, "forming_C34–O36_Å": 1.36, "bonded": "Ru to 2 Ru; N to 1 Ru (×3); H to 1 Ru; N to 2 Ru; O to 2 Ru"}, "top": {"eV_against_the_top_on_the_structures_mesh": 0.0, "parting_Ru1–C34_Å": 2.55, "forming_C34–O36_Å": 1.23, "bonded": "Ru to 2 Ru; N to 1 Ru (×3); H to 1 Ru; N to 2 Ru"}, "after": {"eV_against_the_top_on_the_structures_mesh": -1.09, "parting_Ru1–C34_Å": 6.41, "forming_C34–O36_Å": 1.17, "bonded": "Ru to 3 Ru; N to 1 Ru (×3); H to 1 Ru; N to 2 Ru"}}, "at_the_top": {"bonds_to_the_slab_Å": {"Ru1–Ru(s)": [2.82, 2.82], "N6–Ru(s)": [2.15], "N12–Ru(s)": [2.18], "H18–Ru(s)": [1.91], "N21–Ru(s)": [2.14, 2.17], "N27–Ru(s)": [2.15]}, "own_bonds_Å": {"C2–N6": 1.47, "N6–C7": 1.32, "C7–C8": 1.51, "Ru1–N12": 2.19, "C7–N12": 1.4, "N12–C13": 1.49, "C17–N21": 1.47, "Ru1–C22": 2.1, "N21–C22": 1.43, "C22–C23": 1.51, "Ru1–N27": 2.18, "C22–N27": 1.39, "N27–C28": 1.48, "Ru1–C32": 1.84, "C32–O33": 1.17, "C34–O35": 1.19, "C34–O36": 1.23}, "bader_charge_e": -0.61, "bader_charges_e": {"Ru1": 0.64, "C2": 0.3, "N6": -1.09, "C7": 0.93, "C8": 0.02, "N12": -1.01, "C13": 0.28, "C17": 0.3, "N21": -0.97, "C22": 0.64, "C23": 0.03, "N27": -1.0, "C28": 0.29, "C32": 0.86, "O33": -1.12, "C34": 1.82, "O35": -1.08, "O36": -1.11}, "work_function_eV": {"the_layer_alone": 6.06, "with_it": 4.84}, "wavenumbers_cm-1": "191i 29i 63 64 90 97 103 113 118 127 138 146 149 163 180 207 208 222 226 237 242 260 266 281 287 299 305 318 326 385 407 418 424 440 449 487 497 504 506 506 512 518 537 555 577 597 599 762 781 920 932 986 997 999 1006 1029 1066 1066 1072 1079 1086 1090 1097 1112 1134 1173 1211 1249 1291 1308 1349 1357 1367 1393 1397 1398 1403 1414 1421 1427 1434 1437 1448 1451 1465 1476 1500 1545 1905 1928 2574 2928 2937 2939 2949 2956 2962 2998 3006 3013 3023 3031 3048 3050 3081 3093 3102 3142", "to_the_nearest_spectators_Å": ["H30–O(l) 1.95", "H16–O(l) 2.23", "H14–O(l) 2.32"], "structure_Å": "Ru1 0.00 0.00 2.33; C2 -3.75 2.64 2.80; H3 -4.61 2.29 2.22; H4 -3.79 2.13 3.78; H5 -3.88 3.73 2.95; N6 -2.51 2.36 2.07; C7 -1.37 2.46 2.74; C8 -1.35 2.99 4.15; H9 -0.61 2.48 4.77; H10 -1.07 4.06 4.10; H11 -2.32 2.93 4.64; N12 -0.14 2.18 2.14; C13 1.01 2.84 2.82; H14 1.93 2.56 2.31; H15 1.12 2.49 3.86; H16 0.90 3.93 2.80; C17 -3.51 -0.57 2.32; H18 -4.15 0.13 1.70; H19 -3.22 0.10 3.14; H20 -4.18 -1.37 2.68; N21 -2.33 -1.12 1.64; C22 -1.36 -1.58 2.59; C23 -1.90 -2.07 3.91; H24 -2.50 -2.98 3.73; H25 -1.10 -2.31 4.62; H26 -2.54 -1.33 4.40; N27 -0.21 -2.16 2.05; C28 0.45 -3.15 2.93; H29 0.65 -2.73 3.93; H30 1.40 -3.45 2.51; H31 -0.20 -4.04 3.02; C32 0.35 0.00 4.14; O33 0.50 0.00 5.29; C34 2.50 -0.39 2.65; O35 2.94 0.59 3.18; O36 2.76 -1.52 2.27; Ru(s) -1.45 -0.15 -0.09; Ru(s) 1.37 -0.08 -0.14; Ru(s) -2.72 2.25 -0.07; Ru(s) -0.02 2.21 -0.04; Ru(s) -4.11 -0.06 -0.20; Ru(s) -2.72 -2.37 -0.05; Ru(s) -0.02 -2.41 -0.07; O(l) 2.64 -3.93 1.08; O(l) 0.05 5.23 1.19; O(l) 3.90 3.03 1.19"}}, "notes": ["Some of the clean face's values are from a cell of another width."], "doubts": ["Some of these results are doubtful; see the notes after them."], "notes_on_the_results": {"doubts": ["The new bond has already formed in the minimum before this top. DFT didn't follow the way there, so the barrier may be too low.", "On the clean face, the new bond has already formed in the minimum before the top. DFT didn't follow the way there, so the barrier may be too low."]}, "run_times": ["a search for a fragment's layers with the learned potential PET-MAD (137 atoms): 3,325 s on 16 vCPUs (AMD EPYC).", "anneals by molecular dynamics, and relaxations with a learned potential, and not DFT (112 atoms): 113 s on one shared H100.", "relaxations with a learned potential, and not DFT (112 atoms): 1 s on one shared H100.", "rev-vdW-DF2 relaxation of a slab in our DFT code, 4 runs (112 atoms): 83 to 99 s each on 16 vCPUs (AMD EPYC).", "rev-vdW-DF2 single point on a slab in our DFT code, with a search for lower electronic states, 4 runs (112 to 148 atoms): 46 to 2,224 s each on 16 vCPUs (AMD EPYC, AMD EPYC 9755).", "a search for a fragment's poses with the learned potential PET-MAD (135 atoms): 962 s on 16 vCPUs (AMD EPYC).", "a search for a step's saddles with the learned potential PET-MAD, 4 runs (136 to 148 atoms): 834 to 4,826 s each on 16 vCPUs (AMD EPYC, AMD EPYC 9755).", "a search for a fragment's poses among spectators with the learned potential PET-MAD (147 atoms): 2,146 s on 16 vCPUs (Intel Xeon).", "rev-vdW-DF2 search for a saddle and its ends in our DFT code, with the learned potential PET-MAD choosing the steps, 2 runs (148 atoms): 1,817 to 4,033 s each on 16 vCPUs (AMD EPYC, AMD EPYC 9755).", "r²SCAN+rVV10 single point on a slab in our DFT code, with a search for lower electronic states, 2 runs (112 to 148 atoms): 363 to 823 s each on 16 vCPUs (AMD EPYC, AMD EPYC 9755).", "optB88-vdW single point on a slab in our DFT code, with a search for lower electronic states, 2 runs (112 to 148 atoms): 110 to 343 s each on 16 vCPUs (AMD EPYC, AMD EPYC 9755).", "RPBE single point on a slab in our DFT code, with a search for lower electronic states, 2 runs (112 to 148 atoms): 75 to 258 s each on 16 vCPUs (AMD EPYC, AMD EPYC 9755).", "rev-vdW-DF2 force constants of an adsorbate by finite differences in our DFT code, 6 runs (148 atoms): 3,059 to 4,567 s each on 16 vCPUs (AMD EPYC 9755)."]}